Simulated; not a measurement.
{"formula": "Rb4Cu3Br10", "space_group": "I4/mmm", "property": "magnetic ordering temperature, exchange couplings and magnons", "method": {"name": "r²SCAN linear response, with a classical Monte Carlo", "program": "The DFT code and UppASD 6.0.2"}, "notes": ["These values belong to the calculated collinear order, which may well not be the real one, and another order would have others.", "The spins are turned slightly, with all the electrons free to relax, and the energy is mapped on E = −Σ J e·e over pairs of unit vectors, so a positive J favours parallel spins.", "The response leaves out the U with which the crystal was relaxed.", "The model leaves out anisotropy, which can hold a collinear order against a small gain.", "The Curie–Weiss temperature is much rougher than an ordering temperature, and can have the wrong sign where couplings compete.", "A coupling's neighbours are the number of such pairs that an atom of its first site has, on average.", "An element's sites are numbered as they come in the structure.", "The remaining notes are on the crystal's structure and ground state.", "r²SCAN+U+rVV10 can choose the wrong magnetic order, or give one to a crystal that really has none."], "caution": "Some of these results are doubtful; see the notes after them.", "structure": {"cell": {"a": 5.094, "c": 37.173}, "sites": [["Rb", "4e", 0, 0, 0.3], ["Rb", "4e", 0, 0, 0.4321], ["Cu", "2a", 0, 0, 0], ["Cu", "4e", 0, 0, 0.1397], ["Br", "4c", 0, 0.5, 0], ["Br", "4e", 0, 0, 0.0682], ["Br", "4e", 0, 0, 0.2085], ["Br", "8g", 0, 0.5, 0.1359]], "relaxed_in": "r²SCAN+U+rVV10 (U = 3 eV on Cu)", "starting_structure": "a calculated one from the Alexandria database"}, "values": {"curie_temperature_K": null, "mean_field_temperature_K": 34, "curie_weiss_temperature_K": 34, "model_keeps_the_order": false, "magnon_bandwidth_meV": null, "mean_spins_with_what_they_induce_μB": {"Cu2": 0.26}, "chief_couplings": [{"pair": "Cu2–Cu2", "distance_Å": 5.09, "neighbours": 4, "J_meV": 1.22}, {"pair": "Cu2–Cu2", "distance_Å": 7.2, "neighbours": 4, "J_meV": -0.29}, {"pair": "Cu2–Cu2", "distance_Å": 8.95, "neighbours": 4, "J_meV": 0.01}, {"pair": "Cu2–Cu2", "distance_Å": 10.19, "neighbours": 4, "J_meV": -0.32}, {"pair": "Cu2–Cu2", "distance_Å": 11.39, "neighbours": 8, "J_meV": 0.19}, {"pair": "Cu2–Cu2", "distance_Å": 11.57, "neighbours": 4, "J_meV": 0.84}, {"pair": "Cu2–Cu2", "distance_Å": 12.64, "neighbours": 4, "J_meV": 0.32}, {"pair": "Cu2–Cu2", "distance_Å": 15.28, "neighbours": 4, "J_meV": 0.51}]}, "ground_state": {"method": "r²SCAN+U+rVV10", "program": "dft", "energy_above_hull_meV_per_atom": 18, "magnetic_order": "ferrimagnetic", "kind_of_order_is_decided_in_this_method": false}, "notes_on_the_results": {"notes": ["No d or f shell in it has a moment of over 0.25 μB, so the model takes the atoms with the largest moments for its spins. Such moments needn't act as rigid spins, so its temperatures may be far off.", "An oxide or a halide without a gap is often a false metal, whose couplings can be far from the real crystal's.", "In this calculation it is a metal. The moment on Cu1 (0.11 μB) counts as induced, and not as a spin. Induced moments are by Hirshfeld's partitioning.", "All of one atom's couplings add up to: Cu2 +8.78 meV. The model fades them out between 12 and 24 Å, and each sum is of the faded ones, though the chief couplings are given whole.", "Cooled in UppASD, the model ends in another collinear order, 0.01 meV per spin below this order. That gain is 0.3% of the cooled state's energy. In that state the Cu2–Cu2 pairs at 8.95 Å that are parallel in this order have a mean cosine of −1.00, and the Cu2–Cu2 pairs at 11.49 Å that are parallel in this order have a mean cosine of −1.00.", "In a classical Monte Carlo (UppASD) the cooled state orders at 24 K, against 34 K in mean field. Since that state isn't the collinear order that was calculated, only the mean-field figure, which is nearly the same for both, is given as a value. In one direction its order has next to no stiffness, since its layers or chains are hardly coupled or since couplings cancel, and a lone layer or chain of such spins never quite orders. So the Monte Carlo's figure is only an estimate: the temperature at which the order spreads across the finite sample that was simulated, or across one of its layers. Whether and where the real crystal orders would depend on its anisotropy and on quantum fluctuations, which are left out.", "The response is on a k-mesh of 200 points, with a smearing of 0.1 eV.", "A metal's distant couplings converge slowly. In our test on 142 metals of up to 16 atoms, by the force theorem, a k-mesh 1.5 times as fine, with the couplings faded out by 36 Å, changed the mean-field temperature by a median 1%. It changed those stiffnesses and magnon speeds that we would give as values by a median 3%, and one in ten by over 14%, and it reversed the order's stability against small turns in 9 of the metals.", "The remaining notes are on the crystal's structure and ground state.", "The magnetic order is undecided, since the lowest states are too close to rank with confidence.", "The crystal comes out as a metal with its U, which suits insulators: a U favours moments, and an order of charges or orbitals that would open a gap can be missed."]}, "run_times": {"this_property": ["r²SCAN single point (17 atoms, 49 k-points, spin-polarised, light settings): 24 s on 4 vCPUs (Intel Xeon).", "r²SCAN single point with exchange couplings (17 atoms, 200 k-points, spin-polarised): 15 min on 16 vCPUs (Intel Xeon).", "UppASD, classical Heisenberg Monte Carlo temperature scan with the model's ground state (2 spins and 253 couplings per cell, supercells of some thousands of spins): 9.9 min on 2 vCPUs (Intel Xeon).", "Together these used 4.4 vCPU-hours."]}}